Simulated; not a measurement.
{"what": "Modifying a surface, as before an etch: added F, on bare 4H-SiC(11-20)", "coverage": "20 F atoms in the cell, which is 18.6 per nm², or 10 for each (1×1) cell of the unreconstructed face", "series": "The coverage changes, through 2, 4, 8, 12, 16, 20, 24 and 32 in the cell.", "method": "Plane-wave PAW DFT in our DFT code, with a smooth cutoff centred on 570 eV, a Γ-centred 3×3 mesh, a dipole correction, and Gaussian smearing of 0.02 eV, extrapolated to zero. Slabs and gases were relaxed in r²SCAN+rVV10. RPBE, rev-vdW-DF2 and HSE06 are single points on the r²SCAN+rVV10 structures and lattice, and of those only rev-vdW-DF2 has dispersion. The cell keeps the untreated lattice, so a modified layer can be strained. Energies have no zero-point, thermal or spin–orbit terms, and none is a barrier. Each slab's energy had a search for lower electronic states, spin-polarised ones included (a lighter one in HSE06). Each gas is the lowest of a few shapes, in each functional's own lowest spin, which needn't be the measured ground state.", "starting_surface": "C₅₆Si₅₆, over 107.2 Å². The slab was cut from the bulk crystal, with 7 atomic layers and a bare, relaxed back. The lowest 3 are held. The best arrangements from annealing with the learned potential PET-MAD-S were at most 0.01 eV lower in DFT.", "search": "Basin hopping with short anneals, on the learned potentials PET-MAD-XS and PET-MAD-S (1.6), which have no spin, tried 14,141 structures, with the added atoms on the surface, in its bonds and beneath it. From the lowest, 200 more were tried on another learned potential. The lowest structures with other added elements were also tried here, first on a learned potential. The surface's own atoms could move, but none was added or lost. A structure didn't count if a molecule had come off, if two like added atoms had bonded, if one lay among the held atoms, or if it stood over 6 Å above the starting top. DFT calculated 20 of them and relaxed 11, with PET-MAD-S choosing the optimiser's steps. DFT ranked them without spin, apart from the few that had a search for lower states, and then tried 2 of the others again with spin. The lowest in this cell needn't be the real surface's form, nor one that it can reach.", "known_errors": "This kind's check against measurements passed for structures, and missed for energies and levels. In r²SCAN+rVV10, 25 bond lengths of adatoms on metals, Si and Ge were off by a mean 1.3% (0.03 Å), and the commonest site was right in all 30 layers, though for I on Ni(100) the lowest structure was a rebuilt one, and not the measured overlayer. It overbound H, O, Cl and I on metals by a mean 12% of the bond to the free atom (0.41 eV in 14 cases, against a mark of 8%), and by 28% in the four with a halogen. On those 14, rev-vdW-DF2 erred by 12% and RPBE by 5%. They take the lowest calculated coverage, which can be below the measured one. In r²SCAN+rVV10, eight changes of a work function, ionisation energy or electron affinity were off by a mean 38% (0.51 eV, against a mark of 25%), and 11 of 12 measured signs were right. The largest error was 87% (2.6 eV), for O on diamond, where the search found a rebuilt layer that the real surface needn't have. No binding energy was checked on a semiconductor. Against nine measured enthalpies of reactions among main-group gases, the bare electronic energies were off by a mean 2% (0.16 eV) in r²SCAN+rVV10, 8% in RPBE, 5% in rev-vdW-DF2 and 2% in HSE06. Against four of tungsten's fluorides, which also lack spin–orbit coupling, r²SCAN+rVV10 overbound by a mean 7% (0.9 eV). Removal energies haven't been checked against measurements, and aren't etch rates. They can jump by several eV between coverages, with how well the hole heals. Of about 1,600 whose remaining atoms another calculation also reached, a fifth were over 10% lower with the rest in its lowest known form. RPBE's removal energies can be far below the others'. In one test each on Si, TiN and HfO₂, relaxing the slabs in RPBE at its own volume raised them by 1, 5 and 19% (up to 0.65 eV), which closed under a fifth of that difference. A second search, twice as hard and from another seed, ended over 0.05 eV a cell above or below the first in 3 of 78 plain overlayers, and in 33 of 76 rebuilt layers. Those 33 differed by a median 3% of the mean reaction energy (0.04 eV), and four by over 10%. On the same structures and one k-point, VASP differed from our DFT code by a mean 0.7% in both 173 reaction energies (0.01 eV) and 100 removal energies (0.03 eV). Lower structures can still have been missed. A rebuilt layer's shift of levels depends on the structure that its search ended in, which all the methods share. In 76 such layers a second search moved it by a mean 22% (0.24 eV) in r²SCAN+rVV10, and by up to 2 eV, with a change of sign. It moved 78 plain overlayers' shifts by a mean 4%, and seven of those by 0.05 to 0.5 eV.", "lowest_structure_in_r²SCAN+rVV10": "Back bonds broken in the cell: 16. Added atoms that lie beneath a neighbour: 0. Atoms other than H, N, O, S and halogens that lie over 1.2 Å from the starting places that they best match: 4 C (up to 3.0 Å) and 4 Si (up to 2.9 Å; 2 lifted by over 1.5 Å, and at most 2.6). With so many moved, another matching of the atoms could give far fewer broken and new bonds. New bonds among the surface's own atoms: 6 C–Si and 6 C–C.", "reaction_energies_eV (negative is downhill)": [{"reaction": "1/2 F₂(g) → F(surface)", "mean_from_the_starting_surface": {"r²SCAN+rVV10": -4.25, "RPBE": -3.73, "rev-vdW-DF2": -4.01, "HSE06": -4.09}, "methods_on_its_sign": "they agree", "mean_from_16_to_20_in_the_cell": {"r²SCAN+rVV10": -3.38, "RPBE": -3.11, "rev-vdW-DF2": -3.22, "HSE06": -3.33}}, {"reaction": "F(g) → F(surface)", "mean_from_the_starting_surface": {"r²SCAN+rVV10": -5.11, "RPBE": -4.7, "rev-vdW-DF2": -5.19, "HSE06": -4.86}, "methods_on_its_sign": "they agree"}, {"reaction": "HF(g) → F(surface) + 1/2 H₂(g)", "mean_from_the_starting_surface": {"r²SCAN+rVV10": -1.44, "RPBE": -1.03, "rev-vdW-DF2": -1.3, "HSE06": -1.18}, "methods_on_its_sign": "they agree"}], "taking_off_an_atom": {"about": "The energy to take one atom of the surface into the gas, alone or with ligands from within 5 Å. PET-MAD-S ranked up to 12 unlike atoms that have enough within that reach, mostly with only their own and the nearest others, and DFT relaxed what the easiest of those left behind. That had no further search, so each value is an upper bound on its reaction's energy in this cell. A lone atom was taken from a modified site. Bonds and moves are net changes, since a like atom can drop into the hole. Only these products were tried.", "from_this_surface": [{"leaves_as": "SiF₃(g)", "its_unpaired_electrons_in_r²SCAN+rVV10": 1, "energy_eV": {"r²SCAN+rVV10": 3.43, "RPBE": 2.46, "rev-vdW-DF2": 3.33, "HSE06": 3.08}, "methods_on_the_sign": "they agree", "bonds_cut": {"C–Si": 1}, "its_ligands": "It had 3 of its 3 ligands already.", "atoms_tried": 7, "largest_move_of_the_rest_Å": 0.75}, {"leaves_as": "SiF₄(g)", "its_unpaired_electrons_in_r²SCAN+rVV10": 0, "energy_eV": {"r²SCAN+rVV10": 1.16, "RPBE": 0.07, "rev-vdW-DF2": 1.01, "HSE06": 0.57}, "methods_on_the_sign": "they agree", "bonds_cut": {"C–Si": 1, "Si–F": 1}, "net_bonds_gained_by_the_rest": {"C–Si": 1}, "its_ligands": "It had 3 of its 4 ligands, and took 1 from other atoms.", "atoms_tried": 6, "largest_move_of_the_rest_Å": 1.0}, {"leaves_as": "CF₄(g)", "its_unpaired_electrons_in_r²SCAN+rVV10": 0, "energy_eV": {"r²SCAN+rVV10": 6.84, "RPBE": 5.25, "rev-vdW-DF2": 6.27, "HSE06": 5.84}, "methods_on_the_sign": "they agree", "bonds_cut": {"C–C": 2, "C–Si": 1, "Si–F": 4}, "net_bonds_gained_by_the_rest": {"C–Si": 3}, "its_ligands": "It had none of its 4 ligands, and took 4 from other atoms.", "atoms_tried": 7, "largest_move_of_the_rest_Å": 1.68}], "from_the_starting_surface": [{"leaves_as": "Si(g)", "its_unpaired_electrons_in_r²SCAN+rVV10": 2, "energy_eV": {"r²SCAN+rVV10": 7.31, "RPBE": 6.17, "rev-vdW-DF2": 6.78, "HSE06": 7.17}, "methods_on_the_sign": "they agree", "bonds_cut": {"C–Si": 3}, "net_bonds_gained_by_the_rest": {"C–C": 2, "C–Si": -2}, "atoms_tried": 3, "largest_move_of_the_rest_Å": 2.42, "with_the_rest_in_its_lowest_known_form": {"about": "Another calculation reached a lower structure of the remaining atoms, by taking SiS off the surface with added S (1 in the cell). Getting there from this one may take several hops, which weren't calculated.", "energy_eV": {"r²SCAN+rVV10": 7.08, "RPBE": 5.91, "rev-vdW-DF2": 6.54, "HSE06": 6.98}}}]}, "the_modified_layer": {"about": "All in r²SCAN+rVV10, as means over each group. For the surface's own atoms, two numbers are the values before and after the modification. Bonds are judged by distance. A back bond joins two of the starting surface's atoms, other than H and terminal groups, and counts as broken once it's 25% longer or another atom has gone into it. ICOHP (more negative for a stronger covalent bond, and not a bond energy) and the bond order ICOBI come from our DFT code's own, still provisional projection, and compare only between bonds of the same elements. Bader's charges are left out where their basins are in doubt. Löwdin's depend on the projection, and show only trends.", "added_atoms": [{"atoms": "20 F, bonded to 1 Si", "height_over_those_Å": 0.89, "Bader_charge_e": -0.86, "Löwdin_charge_e": -0.45, "F–Si": {"length_Å": 1.575, "ICOHP_eV": -9.03, "ICOBI": 0.68}}], "lowest_and_highest_added_atom_over_the_starting_top_Å": [-0.55, 3.27], "mean_distance_to_the_nearest_like_added_atom_Å": {"F": 2.44}, "the_surface's_atoms": [{"atoms": "6 Si, bonded to 1 F of the added atoms", "rise_Å": -0.01, "Bader_charge_e": [2.85, 3.02], "change_of_Löwdin_charge_e": 0.23, "back_bonds_an_atom": {"before": 3.7, "kept": 3.0, "broken": 0.7}, "kept_back_bonds": {"to": "C", "length_Å": [1.858, 1.874], "ICOHP_eV": [-7.5, -7.26], "ICOBI": [0.867, 0.805]}}, {"atoms": "4 Si, bonded to 2 F of the added atoms", "rise_Å": 0.96, "Bader_charge_e": [2.74, 3.15], "change_of_Löwdin_charge_e": 0.53, "back_bonds_an_atom": {"before": 3.0, "kept": 1.0, "broken": 2.0, "new": {"C": 1.0}}, "kept_back_bonds": {"to": "C", "length_Å": [1.796, 1.906], "ICOHP_eV": [-8.43, -7.11], "ICOBI": [1.054, 0.789]}}, {"atoms": "2 lifted Si, bonded to 3 F of the added atoms", "rise_Å": 2.55, "Bader_charge_e": [2.76, 3.3], "change_of_Löwdin_charge_e": 0.75, "back_bonds_an_atom": {"before": 3.0, "kept": 1.0, "broken": 2.0}, "kept_back_bonds": {"to": "C", "length_Å": [1.772, 1.869], "ICOHP_eV": [-8.88, -7.36], "ICOBI": [1.057, 0.729]}}], "broken_back_bonds_in_the_cell": 16}, "levels_eV": {"about": "The edges are the highest filled and lowest empty levels on the mesh, from the vacuum over the top face. The whole slab's are often states of its untreated back, so the upper half's take only levels with a third or more of their weight above about the starting slab's middle, and can jump by 1 eV or more as a level crosses that share. They are a thin slab's, which may be surface states, and aren't the bulk's ionisation energy or electron affinity.", "edges": {"r²SCAN+rVV10": {"before": {"whole_slab": [-5.64, -4.63], "upper_half": [-5.64, -4.63]}, "after": {"whole_slab": [-7.06, -6.05], "upper_half": [-7.06, -5.3]}}, "HSE06": {"before": {"whole_slab": [-5.95, -4.39], "upper_half": [-5.95, -4.39]}, "after": {"whole_slab": [-7.57, -6.01], "upper_half": [-7.57, -5.1]}}}, "rise_of_the_vacuum_level_over_the_held_atoms'_potential": {"r²SCAN+rVV10": 1.58, "RPBE": 1.54, "rev-vdW-DF2": 1.51, "HSE06": 1.78}}, "other_structures": {"others_that_r²SCAN+rVV10_relaxed_to_within_0.01_to_0.2_eV_a_cell": 2}, "structure": {"about": "Relaxed in r²SCAN+rVV10, in Cartesian Å, and without its 64 deepest atoms.", "cell": [[10.652, 0.0, 0.0], [0.0, 10.068, 0.0], [0.0, 0.0, 29.0]], "added": ["F 5.08 2.53 14.56", "F 10.40 2.53 14.56", "F 5.74 0.13 14.05", "F 0.41 0.13 14.05", "F 6.87 4.47 13.88", "F 1.54 4.47 13.88", "F 8.67 0.85 13.74", "F 3.35 0.84 13.74", "F 3.22 3.22 12.60", "F 8.55 3.22 12.60", "F 6.55 8.07 12.58", "F 1.23 8.08 12.58", "F 4.56 5.46 12.57", "F 9.89 5.47 12.57", "F 8.87 7.60 12.32", "F 3.54 7.59 12.32", "F 3.20 0.35 11.17", "F 8.53 0.35 11.17", "F 10.54 8.27 10.74", "F 5.21 8.28 10.74"], "others": ["Si 4.83 1.32 13.61", "Si 10.16 1.32 13.61", "Si 1.93 4.09 12.40", "Si 7.25 4.09 12.40", "C 5.38 1.85 11.90", "C 0.06 1.85 11.90", "Si 7.51 7.36 11.55", "Si 2.18 7.36 11.55", "C 0.52 3.24 11.46", "C 5.85 3.24 11.46", "C 7.11 5.57 11.28", "C 1.78 5.57 11.28", "Si 5.28 5.03 11.23", "Si 10.61 5.03 11.23", "C 5.69 1.06 10.91", "C 0.37 1.06 10.91", "C 7.93 8.13 9.80", "C 2.61 8.13 9.80", "Si 2.63 9.99 9.76", "Si 7.96 9.99 9.76", "C 0.87 0.61 9.74", "C 6.20 0.61 9.74", "C 4.44 5.69 9.71", "C 9.76 5.69 9.71", "Si 1.09 2.75 9.70", "Si 6.42 2.75 9.70", "Si 2.68 4.99 9.70", "Si 8.01 4.99 9.70", "C 2.78 3.20 9.63", "C 8.10 3.20 9.63", "Si 4.37 7.54 9.60", "Si 9.70 7.54 9.60", "C 3.51 0.61 8.24", "C 8.84 0.61 8.24", "Si 3.59 2.53 8.21", "Si 8.91 2.53 8.21", "Si 7.07 7.53 8.20", "Si 1.74 7.53 8.20", "C 0.04 3.14 8.19", "C 5.37 3.14 8.19", "C 7.10 5.67 8.17", "C 1.78 5.67 8.17", "Si 5.34 5.03 8.17", "Si 0.02 5.03 8.17", "Si 10.59 10.07 8.17", "Si 5.26 10.07 8.17", "C 10.63 8.19 8.14", "C 5.30 8.19 8.14"]}, "second_code": {"method": "r²SCAN+rVV10 single points on the same structures, in our DFT code and in VASP (600 eV), in eV. Both use one k-point, so they compare the codes and aren't converged values.", "1/2 F₂(g) → F(surface)": {"our DFT code": -4.25, "VASP": -4.25}, "taking off SiF₄(g)": {"our DFT code": 1.16, "VASP": 1.16}}, "run_times": ["r²SCAN+rVV10 relaxation of the starting surface in our DFT code, with other functionals' single points (112 atoms): 855 s on 16 vCPUs (Intel Xeon).", "r²SCAN+rVV10 relaxations of a gas in our DFT code, with other functionals' single points, 8 runs (1 to 5 atoms): 29 to 1,851 s each on 8 vCPUs (AMD EPYC).", "relaxations with the treatment undone, on the learned potential PET-MAD-S (1.6): 20 s on 16 vCPUs (Intel Xeon 6975P-C).", "r²SCAN+rVV10 relaxations of the surfaces that products leave behind, in our DFT code, with other functionals' single points, 2 runs (111 to 127 atoms): 4,092 to 5,300 s each on 16 vCPUs (Intel Xeon).", "HSE06 single points in our DFT code, from r²SCAN+rVV10's states, 2 runs (112 to 132 atoms): 55 to 119 s each on one H100.", "basin hopping on the learned potentials PET-MAD-XS and PET-MAD-S (1.6), 2 runs (132 atoms): 3,905 to 4,396 s each on 16 vCPUs (AMD EPYC).", "relaxations with a learned potential, and not DFT, 6 runs (132 atoms): 1 to 31 s each on one shared H100.", "r²SCAN+rVV10 relaxations of a coverage's candidates in our DFT code, with other functionals' single points, 2 runs (132 atoms): 2,718 to 4,222 s each on 16 vCPUs (Intel Xeon, Intel Xeon 6975P-C).", "a look for atoms to remove, on the learned potential PET-MAD-S (1.6): 88 s on 16 vCPUs (AMD EPYC 9755).", "single point with r²SCAN+rVV10 in our DFT code, 3 runs (112 to 132 atoms): 53 to 122 s each on 16 vCPUs (AMD EPYC, Intel Xeon)."]}